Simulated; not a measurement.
{"formula": "BaV2O6", "space_group": "C222", "property": "thermal expansion", "method": {"name": "harmonic phonons by finite displacements in r²SCAN", "program": "Our DFT code for the forces and phonopy 4.13 for the interpolation, with our own scripts for the force constants and sums", "known_error": "In our tests of r²SCAN, 11 of 136 crystals with a measured structure had an imaginary mode, and in 7 crystals whose lowest mode was at 20i to 73i cm⁻¹, VASP's lay within 9 cm⁻¹ of it."}, "notes": ["Wavevectors q are in the reciprocal axes of the conventional cell.", "The remaining notes are on the crystal's structure and ground state.", "In our tests on thirteen oxides of pentavalent V, the gap in r²SCAN was from 13% narrower than the measured one to 30% wider, and more often wider."], "caution": "Some of these results are doubtful; see the notes after them.", "structure": {"cell": {"a": 8.479, "b": 12.667, "c": 7.929}, "sites": [["Ba", "2a", 0, 0, 0], ["Ba", "4h", 0, 0.1638, 0.5], ["V", "4k", 0.25, 0.25, 0.9346], ["V", "8l", 0.176, 0.4265, 0.2599], ["O", "4j", 0, 0.5, 0.2464], ["O", "8l", 0.094, 0.2257, 0.8178], ["O", "8l", 0.1671, 0.001, 0.7005], ["O", "8l", 0.1686, 0.3402, 0.4124], ["O", "8l", 0.2244, 0.3668, 0.0615]], "relaxed_in": "r²SCAN", "starting_structure": "a calculated one from the Materials Project"}, "values": {"mean_linear_expansion_at_300_K_1e-6_per_K": null}, "ground_state": {"method": "r²SCAN", "program": "our DFT code", "energy_above_hull_meV_per_atom": 0, "magnetic_order": "none"}, "notes_on_the_results": {"notes": ["No expansion was calculated, since the quasi-harmonic approximation needs every phonon to be real.", "There are imaginary modes at 1 of the 6 wavevectors that were calculated. The lowest calculated mode is 26i cm⁻¹ at q = (0, 0, 1/2). It has 65% of its kinetic energy on Ba and 29% on O. Ba moves furthest. So the crystal would distort at 0 K, unless zero-point motion prevents it. Heat can make such a structure stable, which harmonic phonons can't show.", "The remaining notes are on the crystal's structure and ground state.", "Only estimates put some other structures of this formula higher, so one may still be lower. They rest partly on a stored DFT result in our DFT code's r²SCAN+rVV10, shifted by a fit to the scale of our DFT code's r²SCAN, and partly on a structure that a learned potential relaxed, and DFT didn't."]}, "run_times": {"this_property": ["Our DFT code, r²SCAN single point (27 atoms, 4×4×4 k-mesh): 58 s on 4 vCPUs (AMD EPYC).", "Our DFT code, r²SCAN single point, 190 runs: from 15 s (27 atoms, 4×4×4 k-mesh) to 76 s (54 atoms, 32 k-points) on 16 vCPUs, summing to 2.1 h.", "Our DFT code, r²SCAN DFPT permittivity and Born charges with their ground state (27 atoms, 3×3×3 k-mesh, further k-points of its own for the field's response): 12 s on 16 vCPUs (AMD EPYC).", "phonopy, phonon spectrum and thermal properties from given force constants (27 atoms): 12 s on 4 vCPUs (Intel Xeon).", "phonopy, phonon density of states from given force constants (27 atoms): 3 s on 4 vCPUs (Intel Xeon).", "Together these used 33 vCPU-hours."]}}